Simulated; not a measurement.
{"defect": "a vacancy of O", "passivant": "2 H", "place": "1.8 Å into the amorphous SiO₂ from interface 1, Si(001) under SiO₂", "stack": "SiO₂ on Si(001) (model 3)", "series": ["the passivants of one O vacancy (at O200, a vacancy of O) in a stack of SiO₂ on Si(001) (model 3), by the passivant", "2 H at the O vacancy of amorphous SiO₂ in a stack of SiO₂ on Si(001) (model 3), by its depth at interface 1, Si(001) under SiO₂", "2 H, at the vacancy that O200 leaves in a stack of SiO₂ on Si(001) (model 3), and in stacks of the same bonding, by the channel's share of Ge"], "model": "The clean cell has 208 atoms and is 10.9 × 10.9 Å in the plane. It repeats 18 Å of Si and 12 Å of amorphous SiO₂, with no vacuum. In the plane the Si has r²SCAN's lattice constant (a = 5.444 Å). The film is one small, fully bonded network of about 2.2 g/cm³, which stands in for the glass. The channel's atoms with one, two and three bonds to O number 2, 5 and 2 at interface 1, and 2, 5 and 0 at interface 2. The cell is one of 48 networks that were annealed by switching bonds under a model of springs, with six H atoms on chosen sorts of site. The learned potential PET-MAD relaxed the lowest, and r²SCAN chose among eight for a low energy, a clean gap, a small field in the channel and a usual density. The cell was aged until 47 anneals and pushes with PET-MAD proposed nothing that r²SCAN put 0.01 eV lower. r²SCAN then relaxed its atoms and its period. A real interface has many local structures, and this is only one. The disorder of so small a cell leaves a built-in field of about 0.5 V/nm in the film, in HSE06, which shifts its levels with depth.", "method": "Plane-wave PAW DFT in our DFT code, with waves that fade out about a cutoff of 510 eV and end at 561, the one k-point (¼, ¼, ¼) and 0.01 eV of Gaussian smearing. The meta-GGA r²SCAN and the screened hybrid HSE06 each relaxed all the atoms, at a fixed lattice. The learned potential PET-MAD, which knows no charge, relaxed 48 starts of the bare defect and 52 with the passivant, and proposed their forms. Rough neutral single points, and then the relaxed states' orbitals, suggested which charges could be stable with the Fermi level between about -1.6 and 2.7 eV on HSE06's scale below. No charge past ±4 was tried, nor past ±2 in a cell that differs from the clean one only by an O atom or an added H. r²SCAN relaxed the likeliest forms, and any that were built by rule, with the charge +2 or 0 when bare and +2, +1 or 0 with the passivant. In each charge that the bare defect or the passivated one held, it also relaxed any new form among the lowest two that another learned potential found from those forms and 32 or more distortions. For the bare and the passivated defect that search had two rounds, whose starts and forms are counted together, repeats included. The second had more and other distortions, and handed up to twice as many forms to r²SCAN. HSE06 relaxed the lowest of them, and further starts. Each charge's lowest state was then solved again with a free spin and a search for lower electronic states. A charge counts only if it stays at the defect, and its periodic images are removed by this study's own solution of Komsa and Pasquarello's model for layered dielectrics. The single points are only of the charges that HSE06 holds. So small a cell can't show a shallow level. A layer's band edges are calculated apart, in the same functional on a k-mesh, and lined up by the potential at its inner atoms. They are the bulk material's, and lack a thin layer's confinement, though a monolayer's are those of the lone sheet. A crystal's have r²SCAN's shift from spin–orbit coupling, which nothing else has, and a glass's lie in the tails of its bands. No energy has vibrations or temperature.", "known_errors": "Against 10 measured activation energies of H₂'s reaction with dangling bonds and of the H's loss, with zero-point terms, HSE06 was 0.35 eV off on average (16% of their size). That missed our marks, but beat predicting no change between like cases. The others' mean misses were: HISS 0.36 eV (17%), r²SCAN 0.39 eV (18%). At the Si and Ge of a channel, its barriers counted from H₂ in the gas were on average 0.33 eV too low (21%), and its energies to free an H atom 0.48 eV too high (18%). Some of the measured barriers count from H₂ dissolved in the oxide, which could move that first error by 0.1 eV (6%) either way. Those are all in Si, SiGe, SiC or SiO₂, and no other material's, passivant's or step's energy was checked. r²SCAN's anharmonic X–H stretches were on average 2.6% from 12 measured ones, some of them on free surfaces. That failed our check, as it did no better between like cases than predicting no change. Against 10 measured levels of dangling bonds at Si and SiC under SiO₂, HSE06 was 0.58 eV off on average (28% of the gap). That failed our check, as it did no better between like cases than predicting no change. On Si its +1/0 levels were on average 0.31 eV too low (28%), and its 0/−1 levels 0.13 eV too high (12%). On SiC those of a C adatom over a second-layer C, which may not be the measured centre, were 2.01 eV too high (62%). Against 46 measured levels of main-group defects in bulk crystals, placed in the middle of such stacks' channels, HSE06 gave a value for 43, and was 0.13 eV off on average (7% of the gap). That missed our marks, but beat predicting no change between like cases. Against 24 measured levels of transition metals placed likewise, HSE06 was 0.18 eV off on average (13% of the gap). That passed our check. Against 9 measured levels in insulators, which are less surely assigned, HSE06 gave a value for 7, and was 0.54 eV off on average (8% of the insulator's calculated gap), mostly too low. That missed our marks, but beat predicting no change between like cases. Against 36 measured valence offsets at insulators, HSE06 was 0.73 eV off on average (36% of their size), mostly too low. That missed our marks, but beat predicting no change between like cases. HSE06's isotropic hyperfine couplings were a median of 22% from 9 measured ones. That missed our marks, but beat predicting no change between like cases. This stack's HSE06 barrier for holes from Si into amorphous SiO₂, as a mean over its interfaces, is 0.69 eV (15%) under the median of 4 laboratories' measurements. This stack's HSE06 barrier for electrons from the valence edge of Si into amorphous SiO₂, as a mean over its interfaces, is 0.55 eV (13%) under the median of 2 laboratories' measurements. A 4×4 k-mesh moved r²SCAN's formation energies of seven defects by up to 0.03 eV (about 1%) in a stack on Si that is 12 Å wide, and a Si vacancy's by 0.18 eV (about 5%) in one of 11 Å. The search for forms had one round unless the method says two, and it can miss a lower one, above all in a glass. After one round, a harder search put some charge over 0.1 eV lower in r²SCAN in 18 of 70 random defects, by 0.55 eV on average (19% of those formation energies) and up to 1.3. After two, a third round did so in 8 of 50 others, by 0.47 eV on average (23% of those formation energies) and up to 1.0. A state with fewer than two unpaired electrons had our DFT code's light search for lower electronic states, and its standard one lowered none of 180 such states. In 139 defects, VASP's r²SCAN levels on the same structures differed by 0.02 eV on average (0.8% of the first layer's HSE06 gap). In 73 cases drawn at random, a wider search from another seed found a passivated form over 0.1 eV lower in r²SCAN for 21, by up to 3.44 eV (74% of its binding energy). In 69 cases, VASP's r²SCAN binding energy on the same structures differed by 0.03 eV on average (0.5%).", "notes": ["In HSE06's charge +2 the passivant has left the vacancy's neighbours, and bonds only to O174 and O208. That charge's energies and levels are those of the open vacancy with the passivant beside it.", "In HSE06's charge +1 the passivant has left the vacancy's neighbours, and bonds only to O174 and O208. That charge's energies and levels are those of the open vacancy with the passivant beside it.", "The lone interstitial: In HSE06's charge +1 it brings the new bond O114–H209. In HSE06's charge −1 it brings the new bond Si136–H209.", "Bare: In charge 0 the atoms ended in different forms in HSE06 and r²SCAN, so part of their difference is one of structure.", "Bare: Other charges were tried only in r²SCAN, which gave none that HSE06 took up. This cell can't show a shallow level.", "Bare: The defect may have further levels in its own layer's wider gap, since a charge whose orbital lies in the bands of Si can't be kept on it here.", "With the passivant: The defect may have further levels in its own layer's wider gap, since a charge whose orbital lies in the bands of Si can't be kept on it here.", "With the passivant: In charge 0 it lies 3.0 Å into the amorphous SiO₂ from interface 1, Si(001) under SiO₂.", "With the passivant: At a level outside the gap of Si, one of the two charges would in time give its carrier to those bands. It stays at the defect here, since this thin cell's gap is wider or its own atoms hold it."], "conventions": "Edges, levels and orbitals count from each functional's own valence edge of Si, where that layer comes nearest to the bare defect, though a lone interstitial inside that layer counts from the edge at its own place. A built-in field makes that edge vary with depth, which moves any energy that changes the charge. A binding energy is what it takes to remove the passivant, and a reaction energy is negative where passivation gives energy off. An energy at an edge or at mid-gap has the Fermi level there in Si, and each defect in its lowest held charge. Atoms keep their numbers in the clean stack, added ones follow those, and z runs across the layers. Each near atom is at its periodic image nearest the defect, so a bond may cross the cell's edge. An IAO charge is an atom's charge in our DFT code's intrinsic atomic orbitals.", "band_edges_eV": {"HSE06": {"Si": {"valence": 0.0, "conduction": 1.13}, "amorphous SiO₂": {"valence": -3.54, "conduction": 3.94}}, "HISS": {"Si": {"valence": 0.0, "conduction": 1.41}, "amorphous SiO₂": {"valence": -4.03, "conduction": 4.51}}, "TASK": {"Si": {"valence": 0.0, "conduction": 1.0}, "amorphous SiO₂": {"valence": -3.35, "conduction": 5.15}}, "r²SCAN": {"Si": {"valence": 0.0, "conduction": 0.76}, "amorphous SiO₂": {"valence": -2.95, "conduction": 3.41}}, "G₀W₀ from HSE06, in the bulk crystal, on HSE06's scale, with no like correction to the defect's levels": {"known_error": "G₀W₀'s edges aren't shown to be better than the hybrids'. It has no vertex terms or vibrations, its gap of Si is 1.41 eV, or 26% over the 1.12 measured at room temperature, and a start from r²SCAN made seven crystals' gaps 6 to 15% narrower.", "Si": {"valence": -0.55, "conduction": 0.86}}}, "binding_energy_eV": {"against 2 free H atoms": {"with both in charge 0": {"HSE06": 5.17, "HISS": 5.35, "r²SCAN": 5.44}, "at the valence edge": {"HSE06": 5.17, "HISS": 5.35, "r²SCAN": 5.44}, "at mid-gap": {"HSE06": 5.17, "HISS": 5.35, "r²SCAN": 5.44}, "at the conduction edge": {"HSE06": 5.17, "HISS": 5.35, "r²SCAN": 5.44}}, "against 2 separate atoms of interstitial H, as found at one place 5.4 Å into the amorphous SiO₂": {"at the valence edge, where HSE06 gives that the charge +1": {"HSE06": 1.63, "r²SCAN": 2.46}, "at mid-gap, where HSE06 gives that the charge +1": {"HSE06": 2.75, "r²SCAN": 3.22}, "at the conduction edge, where HSE06 gives that the charge −1": {"HSE06": 3.86, "r²SCAN": 3.98}}}, "reaction_energy_at_mid-gap_eV": {"exchanging atoms with H₂ molecules": {"HSE06": -0.64, "HISS": -0.83, "r²SCAN": -0.77}}, "effect on the gap of Si": {"bare, it is neutral across the gap; with the passivant, it is neutral across the gap": ["HSE06", "HISS", "TASK", "r²SCAN"]}, "lowest_held_charges_as_the_Fermi_level_rises_through_that_gap": {"bare": {"HSE06": ["0"], "HISS": ["0"], "TASK": ["0"], "r²SCAN": ["0"]}, "passivated": {"HSE06": ["0"], "HISS": ["0"], "TASK": ["0"], "r²SCAN": ["0"]}}, "charge_transition_levels_eV": {"bare": "No deep level was found.", "passivated": {"+2/+1, which are never the lowest together in HSE06": {"HSE06": 0.61, "HISS": 0.79, "TASK": 0.27, "r²SCAN": 0.28}, "+2/0": {"HSE06": -1.11, "HISS": -1.1, "TASK": -1.83, "r²SCAN": -1.44}, "+1/0, which are never the lowest together in HSE06": {"HSE06": -2.83, "HISS": -2.99, "TASK": -3.93, "r²SCAN": -3.15}}}, "agreement_of_the_functionals": {"spread_of_the_binding_energy_at_mid-gap": "0.27 eV, or 5% of HSE06's binding energy", "all_give_the_reaction_with_the_elements_one_sign": true}, "bare_at_mid-gap_in_HSE06": [{"charge": "0", "net_spin_moment_mu_B": 0, "atoms": [{"atom": "Si117", "bonds_angstrom": {"O198": 1.623, "O183": 1.626, "O206": 1.646, "Si105": 2.374}, "bond_angles_degrees": [94.7, 103.9, 106.5, 109.1, 110.0, 131.3], "iao_charge": 1.45, "iao_charge_in_the_clean_stack": 1.83}, {"atom": "Si105", "bonds_angstrom": {"O174": 1.693, "Si125": 2.359, "Si103": 2.365, "Si117": 2.374}, "bond_angles_degrees": [92.0, 99.8, 101.0, 103.0, 123.3, 141.5], "iao_charge": 0.33, "iao_charge_in_the_clean_stack": 1.05}, {"atom": "Si100", "bonds_angstrom": {"H106": 1.49, "Si93": 2.327, "Si92": 2.332, "Si103": 2.37}, "bond_angles_degrees": [103.1, 103.7, 108.1, 109.7, 113.6, 117.5], "iao_charge": 0.12, "iao_charge_in_the_clean_stack": 0.04}, {"atom": "Si103", "bonds_angstrom": {"Si95": 2.339, "Si96": 2.361, "Si105": 2.365, "Si100": 2.37}, "bond_angles_degrees": [92.6, 99.6, 109.0, 109.5, 116.8, 128.4], "iao_charge": -0.05, "iao_charge_in_the_clean_stack": -0.19}, {"atom": "Si125", "bonds_angstrom": {"O201": 1.63, "O191": 1.635, "O152": 1.654, "Si105": 2.359}, "bond_angles_degrees": [102.0, 107.0, 108.0, 112.0, 112.9, 114.8], "iao_charge": 1.44, "iao_charge_in_the_clean_stack": 1.49}], "distances_across_the_defect_angstrom": {"Si117–Si105": 2.37}, "new_bonds_angstrom": {"Si100–Si103": 2.37, "Si105–Si117": 2.37, "Si105–Si125": 2.36}, "broken_bonds_angstrom": {"Si100–Si105": 3.42, "Si103–Si125": 3.64}, "largest_move_of_a_host_atom_angstrom": {"within 5 Å": 1.4, "beyond": 0.4}, "included_correction_for_periodic_images_eV": 0.0}], "passivated_in_HSE06": [{"charge": "+2", "net_spin_moment_mu_B": 0, "atoms": [{"atom": "H209", "bonds_angstrom": {"O174": 0.991}, "iao_charge": 0.41}, {"atom": "H210", "bonds_angstrom": {"O208": 0.971}, "iao_charge": 0.44}, {"atom": "Si117", "bonds_angstrom": {"O198": 1.602, "O183": 1.616, "O206": 1.64, "Si105": 2.479}, "bond_angles_degrees": [92.7, 106.2, 107.5, 112.8, 117.8, 118.9], "iao_charge": 1.51, "iao_charge_in_the_clean_stack": 1.83}, {"atom": "Si105", "bonds_angstrom": {"O174": 1.846, "Si100": 2.347, "Si103": 2.376, "Si117": 2.479}, "bond_angles_degrees": [87.4, 96.0, 107.7, 107.8, 120.0, 128.4], "iao_charge": 0.3, "iao_charge_in_the_clean_stack": 1.05}], "distances_across_the_defect_angstrom": {"Si117–Si105": 2.48}, "new_bonds_angstrom": {"Si105–Si117": 2.48, "O174–H209": 0.99, "O208–H210": 0.97}, "largest_move_of_a_host_atom_angstrom": {"within 5 Å": 0.36, "beyond": 0.18}, "included_correction_for_periodic_images_eV": 0.35}, {"charge": "+1", "net_spin_moment_mu_B": 1, "atoms": [{"atom": "H209", "bonds_angstrom": {"O174": 0.966}, "iao_charge": 0.4}, {"atom": "H210", "bonds_angstrom": {"O208": 1.013}, "iao_charge": 0.34}, {"atom": "Si117", "bonds_angstrom": {"O198": 1.612, "O183": 1.627, "O206": 1.628, "Si105": 2.436}, "bond_angles_degrees": [103.2, 104.8, 107.7, 110.5, 111.9, 118.8], "iao_charge": 1.51, "iao_charge_in_the_clean_stack": 1.83}, {"atom": "Si105", "bonds_angstrom": {"Si100": 2.342, "Si103": 2.343, "Si117": 2.436}, "bond_angles_degrees": [106.7, 124.1, 127.0], "iao_charge": -0.1, "iao_charge_in_the_clean_stack": 1.05}, {"atom": "O174", "bonds_angstrom": {"H209": 0.966, "Si135": 1.64}, "bond_angles_degrees": [119.7], "iao_charge": -0.84, "iao_charge_in_the_clean_stack": -0.91}], "distances_across_the_defect_angstrom": {"Si117–Si105": 2.44}, "new_bonds_angstrom": {"Si105–Si117": 2.44, "O174–H209": 0.97, "O208–H210": 1.01}, "broken_bonds_angstrom": {"Si105–O174": 2.51}, "largest_move_of_a_host_atom_angstrom": {"within 5 Å": 0.7, "beyond": 0.27}, "hirshfeld_spins": {"Si105": 0.45, "H210": 0.09, "O208": 0.07}, "hyperfine_couplings_MHz": [{"atom": "Si105", "isotope": "Si-29", "isotropic": -74.1, "principal_values": [-200.5, -12.1, -9.6]}, {"atom": "O208", "isotope": "O-17", "isotropic": -73.6, "principal_values": [-94.4, -63.4, -63.1]}, {"atom": "O174", "isotope": "O-17", "isotropic": -63.6, "principal_values": [-75.4, -57.8, -57.6]}, {"atom": "Si117", "isotope": "Si-29", "isotropic": -42.5, "principal_values": [-50.3, -39.3, -38.0]}], "localised_orbitals": [{"eV": -0.55, "spin": "up", "filling": 1.0, "share_on_the_near_atoms": 0.41, "largest_shares": {"Si105": 0.14, "H210": 0.08, "Si96": 0.03, "Si103": 0.03}}, {"eV": 0.89, "spin": "down", "filling": 0.0, "share_on_the_near_atoms": 0.68, "largest_shares": {"Si105": 0.25, "H210": 0.15, "Si103": 0.05, "O208": 0.04}}], "included_correction_for_periodic_images_eV": 0.07}, {"charge": "0", "net_spin_moment_mu_B": 0, "atoms": [{"atom": "H209", "bonds_angstrom": {"Si117": 1.46}, "iao_charge": -0.19}, {"atom": "H210", "bonds_angstrom": {"Si105": 1.488}, "iao_charge": -0.11}, {"atom": "Si117", "bonds_angstrom": {"H209": 1.46, "O206": 1.598, "O198": 1.611, "O183": 1.641}, "bond_angles_degrees": [107.3, 107.9, 108.0, 110.4, 110.5, 112.7], "iao_charge": 1.58, "iao_charge_in_the_clean_stack": 1.83}, {"atom": "Si105", "bonds_angstrom": {"H210": 1.488, "O174": 1.657, "Si100": 2.285, "Si103": 2.359}, "bond_angles_degrees": [102.8, 103.5, 109.0, 112.2, 114.3, 115.3], "iao_charge": 0.67, "iao_charge_in_the_clean_stack": 1.05}], "distances_across_the_defect_angstrom": {"Si117–Si105": 4.13}, "new_bonds_angstrom": {"Si105–H210": 1.49, "Si117–H209": 1.46}, "largest_move_of_a_host_atom_angstrom": {"within 5 Å": 1.21, "beyond": 0.07}, "included_correction_for_periodic_images_eV": 0.0, "near_atoms_angstrom": {"Si117": [0.01, 0.13, 1.51], "O183": [-1.27, -0.59, 0.77], "H210": [0.1, -0.21, -1.59], "O206": [0.51, 1.44, 0.74], "O198": [1.19, -0.95, 1.62], "Si105": [0.84, 0.71, -2.49], "Si135": [1.23, 2.57, -0.14], "O174": [1.51, 1.93, -1.59], "H209": [-0.42, 0.55, 2.84], "Si126": [-2.08, -1.76, 1.55], "O201": [3.08, -1.5, -0.07], "O168": [-0.96, -2.59, 2.39], "O147": [-3.09, -1.13, 2.64], "O208": [-1.45, -2.21, -3.39], "Si103": [2.41, -0.7, -3.54], "Si100": [-0.45, 1.85, -4.0], "O164": [-0.36, -1.37, 4.66], "Si121": [-3.69, 0.27, 3.2], "O143": [1.01, 0.93, 5.01], "O195": [-2.86, 0.87, 4.42], "Si130": [0.13, -0.24, 5.72]}}], "hydrogen's_vibrations_in_r²SCAN": {"charge": "0", "stretches_with_only_that_bond's_atoms_moving_per_cm": [{"bond": "Si105–H210", "length_angstrom": 1.489, "with_H": {"harmonic": 2183, "anharmonic_fundamental": 2117}, "with_D": {"harmonic": 1571, "anharmonic_fundamental": 1536}}], "harmonic_modes_of_its_H_with_all_other_atoms_held_per_cm": [635, 790, 857, 876, 2148, 2322], "their_zero_point_energy_eV": {"H": 0.473, "D": 0.335}}, "higher_forms_with_the_passivant": {"charge +2": {"r²SCAN": [{"eV_higher": 0.91, "net_spin_moment_mu_B": 0, "new_bonds_angstrom": {"Si105–Si117": 2.46, "O174–H210": 1.03, "O206–H209": 0.97}}, {"eV_higher": 1.0, "net_spin_moment_mu_B": 0, "new_bonds_angstrom": {"Si105–Si117": 2.52, "O168–H209": 1.3, "O198–H209": 1.12, "O206–H210": 0.97}}, {"eV_higher": 1.09, "net_spin_moment_mu_B": 0, "new_bonds_angstrom": {"Si105–Si117": 2.52, "O168–H210": 1.38, "O183–H209": 0.99, "O198–H210": 1.05}}]}, "charge 0": {"r²SCAN": [{"eV_higher": 0.38, "net_spin_moment_mu_B": 0, "new_bonds_angstrom": {"Si105–H209": 1.48, "Si117–H210": 1.46}}, {"eV_higher": 1.58, "net_spin_moment_mu_B": 0, "new_bonds_angstrom": {"Si105–Si117": 2.41, "Si105–H210": 1.48, "O174–H209": 0.97}, "broken_bonds_angstrom": {"Si105–O174": 2.69}}, {"eV_higher": 1.88, "net_spin_moment_mu_B": 0, "new_bonds_angstrom": {"Si105–H210": 1.49, "Si117–Si137": 2.4, "O198–H209": 0.97}, "broken_bonds_angstrom": {"Si137–O198": 3.49}}]}}, "run_times": ["r²SCAN relaxation in our DFT code, 26 runs (207 to 209 atoms): 37 to 572 s each on 16 vCPUs (AMD EPYC, AMD EPYC 9755, Intel Xeon, Intel Xeon 6975P-C).", "search of the defect's forms with the learned potential PET-MAD, 6 runs (207 to 209 atoms): 187 to 549 s each on 16 vCPUs (AMD EPYC, Intel Xeon).", "r²SCAN single point with a search for lower states in our DFT code, 3 runs (207 to 209 atoms): 67 to 184 s each on 16 vCPUs (AMD EPYC, Intel Xeon, Intel Xeon 6975P-C).", "r²SCAN rough single points on the proposed forms in our DFT code, 10 runs (207 to 209 atoms): 57 to 160 s each on 16 vCPUs (AMD EPYC, Intel Xeon, Intel Xeon 6975P-C, Intel Xeon Platinum 8488C).", "relaxations with a learned potential, and not DFT, 11 runs (207 to 209 atoms): 5 to 16 s each on one shared H100.", "HSE06 relaxation in our DFT code (208 atoms): 17 s on one H200.", "HSE06 single point with a search for lower states in our DFT code (208 atoms): 27 s on one H200.", "HSE06 relaxation in our DFT code, 2 runs (207 atoms): 355 to 384 s each on 16 vCPUs (AMD EPYC 9755, Intel Xeon Platinum 8488C).", "HSE06 single point with a search for lower states in our DFT code (207 atoms): 1,064 s on 16 vCPUs (Intel Xeon).", "HISS single point with a search for lower states in our DFT code (207 atoms): 3,688 s on 16 vCPUs (Intel Xeon).", "HISS single point with a search for lower states in our DFT code (208 atoms): 50 s on one H200.", "TASK single point with a search for lower states in our DFT code, 2 runs (207 to 208 atoms): 72 to 151 s each on 16 vCPUs (AMD EPYC, Intel Xeon).", "r²SCAN relaxation in our DFT code, 22 runs (208 to 209 atoms): 10 to 25 s each on one H100.", "r²SCAN single point with a search for lower states in our DFT code, 5 runs (209 atoms): 10 to 11 s each on one H100.", "HSE06 relaxation in our DFT code, 7 runs (209 atoms): 13 to 22 s each on one H100.", "HSE06 single point with a search for lower states in our DFT code, 6 runs (209 atoms): 25 to 30 s each on one H100.", "HISS single point with a search for lower states in our DFT code, 3 runs (209 atoms): 41 to 42 s each on one H100.", "TASK single point with a search for lower states in our DFT code, 3 runs (209 atoms): 10 to 12 s each on one H100.", "r²SCAN displacements of hydrogen in our DFT code (209 atoms): 548 s on 16 vCPUs (AMD EPYC 9755)."]}